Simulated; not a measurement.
{"formula": "AgBS2", "space_group": "P2_1", "property": "electronic permittivity and Born charges", "method": {"name": "HSE06 perturbation theory, with the ions held, on the structure from r²SCAN", "program": "dft", "known_error": "In our tests of HSE06 on 19 crystals without moments, the electronic permittivity was typically 2% from the measured one, and at worst 35% too low."}, "notes": ["The indices and the reflectance, at normal incidence, hold well below the gap and above the vibrations, and the polarisability is by Clausius and Mossotti's relation. A single permittivity is a mean over directions, and the single index and the reflectance follow from the mean electronic permittivity. The principal indices are listed lowest first, and the birefringence is their spread.", "Tensors have x along a and y in the plane of a and b, and a Born tensor is that of the atom at its site's listed position, with a row for each direction of the field. An element's sites are numbered in the structure's order.", "The structure's stability wasn't tested in HSE06.", "The remaining notes are on the crystal's structure and ground state.", "r²SCAN puts Cu's and Ag's filled d levels too high, so such a compound's gap is typically 0.6 to 1.1 eV too narrow, and can close."], "values": {"electronic_permittivity": 5.51, "refractive_index": 2.35, "principal_refractive_indices": [2.181, 2.329, 2.521], "birefringence": 0.34, "reflectance_below_the_gap": 0.162, "electronic_polarisability_Å3_per_formula_unit": 11.0, "electronic_permittivity_tensor": [[4.76, 0, -0.1], [0, 5.42, 0], [-0.1, 0, 6.35]], "born_charges_e": [{"site": "Ag", "mean": 1.02, "tensor": [[1.09, -0.12, -0.03], [-0.11, 0.96, 0.02], [-0.1, 0.06, 1.03]]}, {"site": "B", "mean": 1.71, "tensor": [[0.54, 0.85, 0.45], [1.36, 1.97, -0.13], [0.64, 0.46, 2.63]]}, {"site": "S1", "mean": -1.32, "tensor": [[-0.66, 0.27, -0.14], [0.62, -1.89, 0.68], [-0.06, 0.75, -1.4]]}, {"site": "S2", "mean": -1.42, "tensor": [[-0.97, -0.09, -0.29], [-0.3, -1.04, -0.47], [-0.48, -0.5, -2.26]]}]}, "structure": {"cell": {"a": 4.269, "b": 4.854, "c": 7.511, "beta": 100.23}, "sites": [["Ag", "2a", 0.1778, 0, 0.1153], ["B", "2a", 0.102, 0.1016, 0.6133], ["S", "2a", 0.1599, 0.2962, 0.407], ["S", "2a", 0.2931, 0.2141, 0.8305]], "relaxed_in": "r²SCAN", "starting_structure": "a calculated one from the Alexandria database"}, "ground_state": {"method": "r²SCAN", "program": "dft", "energy_above_hull_meV_per_atom": 72, "magnetic_order": "none"}, "notes_on_the_results": {"notes": ["The remaining notes are on the crystal's structure and ground state.", "The crystal lies 72 meV per atom above another structure of this formula, one built by analogy with a form of NaBS₂, in space group R3c."]}, "run_times": {"this_property": ["HSE06 single point (8 atoms, 30 k-points): 7 s on 16 vCPUs (AMD EPYC).", "HSE06 DFPT permittivity and Born charges with their ground state (8 atoms, 30 k-points, further k-points of its own for the field's response): 79 s on 16 vCPUs (Intel Xeon).", "Together these used 23 vCPU-minutes."]}}